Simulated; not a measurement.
{"formula": "CaScAg2", "space_group": "P4/mmm", "property": "relaxed structure and formation energy", "method": {"name": "r²SCAN", "program": "dft", "known_error": "On alloys and other crystals with few anions or none in our tests, it missed measured formation enthalpies by 0.05 eV per atom and volumes by 1.5% on average. Its competing phases and elements may have used any of our builds. Put on one zero, their energies agreed within 0.13 meV per atom in nine of ten, but about one magnetic run in fifty ended in another state."}, "notes": ["A learned potential took the relaxation's first steps, and DFT finished it. No distortion of lower symmetry was looked for, except any that an order of spins or orbitals brings, so the crystal may be unstable against one.", "The hull is built from a list of measured and predicted phases of these elements, in the same method. Most of those were relaxed by a learned potential and then loosely by DFT, which in a few left the potential's cell as it was.", "In our tests the cohesive energies of 22 transition metals missed by 0.4 eV per atom on average, and a compound carries its elements' errors in proportion.", "The states at the Fermi level are averaged over about 0.1 eV.", "The formation energy is relative to fcc Ca, hcp Sc (ferromagnetic in r²SCAN, unlike the real metal; the moments lower that metal by about 40 meV per Sc atom) and fcc Ag."], "structure": {"cell": {"a": 3.515, "c": 7.233}, "sites": [["Ca", "1a", 0, 0, 0], ["Sc", "1b", 0, 0, 0.5], ["Ag", "2h", 0.5, 0.5, 0.2881]], "relaxed_in": "r²SCAN", "before_relaxation": {"source": "a guess, made by putting other elements into a known structure and scaling its cell", "space_group": "P4/mmm", "cell": {"a": 3.552, "c": 7.237}, "sites": [["Ca", "1a", 0, 0, 0], ["Sc", "1b", 0, 0, 0.5], ["Ag", "2h", 0.5, 0.5, 0.278]]}}, "values": {"formation_energy_eV_per_atom": -0.265, "energy_above_hull_meV_per_atom": 21, "cohesive_energy_eV_per_atom": 3.23, "band_gap_eV": 0.0, "states_at_fermi_level_per_eV_per_atom": 0.76, "unenhanced_sommerfeld_coefficient_mJ_per_K2_per_mol_of_atoms": 1.79, "density_g_per_cm3": 5.59, "volume_Å3_per_atom": 22.34, "magnetic_order": "none", "dimensions_of_bonding": 3, "is_polar": false, "nearest_neighbours_Å": {"Sc–Ag": 2.92, "Ca–Ag": 3.24}, "neighbours": {"Ca": "8 Ag at 3.24 Å, 4 Ca at 3.51 Å and 2 Sc at 3.62 Å", "Sc": "8 Ag at 2.92 Å, 4 Sc at 3.51 Å and 2 Ca at 3.62 Å", "Ag": "4 Sc at 2.92 Å, 5 Ag (1 at 3.07 and 4 at 3.51 Å) and 4 Ca at 3.24 Å"}, "lowest_mixture_of_other_formulas": [{"formula": "CaAg", "space_group": "Cmcm", "share_of_atoms": 0.5, "formation_energy_eV_per_atom": -0.306, "structure_is_from": "the Materials Project"}, {"formula": "ScAg", "space_group": "Pm-3m", "share_of_atoms": 0.5, "formation_energy_eV_per_atom": -0.266, "structure_is_from": "the Materials Project"}], "energy_above_that_mixture_meV_per_atom": 21}, "notes_on_the_results": {"notes": ["Another structure of this formula, one built by analogy with a form of ScMgAg₂, in space group Fm-3m, lies 64 meV per atom above the crystal.", "No lower state came from starting with parallel or opposed spins."]}, "run_times": {"relaxation_and_ground_state": ["The learned potential PET-MAD, first guess at the structure, which DFT may not use (4 atoms): 12 s on 4 vCPUs (AMD EPYC).", "r²SCAN single point, 11 runs: from 5 s (4 atoms, 384 k-points, light settings) to 18 s (8 atoms, 192 k-points, spin-polarised, light settings) on 4 vCPUs (AMD EPYC), summing to 1.8 min.", "r²SCAN relaxation (4 atoms, 432 k-points, 4 steps): 14 s on 4 vCPUs (AMD EPYC).", "r²SCAN relaxation (4 atoms, 2,352 k-points, 5 steps): 11 s on 16 vCPUs (AMD EPYC).", "r²SCAN single point with band energies (4 atoms, 486 k-points, bands at 242 k-points): 16 s on 4 vCPUs (AMD EPYC).", "Together these used 13 vCPU-minutes."]}}